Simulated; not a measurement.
{"film": "amorphous In–Ga–Zn oxide (In:Ga:Zn = 10:1:1)", "defect": "one added H", "method": "Plane-wave PAW DFT in VASP 6.6.1, with the potentials In_d, Ga_d_GW, Zn, O and H, at 450 eV, in a periodic amorphous cell of about 72 metal atoms, made self-consistent at the one k-point (¼, ¼, ¼). Each run begins with a rough one in PBEsol, which in a charged cell gives a BRMIX warning, as it starts from neutral atoms. Every run is a single point at a structure that r²SCAN relaxed in our DFT code, in a cell that a learned potential had quenched. A defect's structure is a minimum from a search about one site. It needn't be the lowest there, nor its charge the stable one. The cell has one defect for about 100 O, and a uniform background cancels any charge. Its O are matched to the perfect film's by the least movement, which also names any vacant site, and a distance from the defect is from the nearest of that site and its H. The O K edge is the absorption of X-rays by one O's 1s electron, in the dipole approximation, as the mean of three polarisations. The cell is made self-consistent, without spin, with a whole 1s electron or half of one taken from that O and from the cell, in the meta-GGA r²SCAN or LAK. With that density held, the empty levels are found at four special k-points. A line's energy is its level, plus the cost in total energy of the whole hole in the same functional, plus one constant for each method, which puts crystalline ZnO's highest peak at 537.6 eV, the median of seven published spectra, which span 1.1 eV. Lines are Gaussians, 1 eV wide at half height, and there are no vibrations or excitations of a second electron. Everything is for 528 to 548 eV. The edge is where the cross-section first reaches 0.25 Mb, the mean energy is weighted by it, and a peak is a maximum that stands out by 3% of the highest. An initial-state shift is the depth of r²SCAN's 1s level with no hole, less the mean in the perfect cell. For that, the levels of the half of the atoms that lie furthest from the defect are aligned with the perfect cell's. The O is the hydroxyl's, or at a vacancy the one within 4 Å whose level the vacancy changes most, up or down. It's compared with the O at the same site of the perfect film. A film's spectrum would be the mean over all its O. The initial-state shifts aren't corrected for the charged defect's periodic images or background. In, Ga and Zn count as bonded to O within 2.65, 2.35 and 2.5 Å, and to H within 2.45, 2.2 and 2.25, and H to O within 1.3.", "film's_making": "The film is modelled by 7 cubic, periodic and stoichiometric cells of 177 atoms, with no surface and no hydrogen of their own. A learned potential cooled each from a melt, at 30 K/ps from 1,900 to 700 K, at no pressure. Most compositions were cooled more slowly, but those like this one then tend to crystallise. 1 more of this film's cells was dropped for beginning to crystallise. r²SCAN relaxed the cells to zero pressure, though a cube keeps a shear stress of about 1 GPa, and aged them: it put a vacancy (neutral, and +2) or a proton at each O, or a hydride beside each metal atom, relaxed, undid that and relaxed again, and kept any form that was over 0.04 eV lower with no O–O or metal–metal bond. A wider search can still find lower ones. A sputtered or ALD film isn't made so, and its structure may differ.", "known_errors": "At three sites in r²SCAN with a whole hole, a 3×3×3 mesh in place of the four k-points changed the cross-section by 1% on average, and moved the edge and peaks by at most 0.1 eV, though a faint peak can come or go. No larger cell was tried, and no second code has repeated a spectrum.", "lab_check": "Six measured peaks of crystalline β-Ga₂O₃, In₂O₃ and Mg(OH)₂ were compared with our nearest ones. On the scale that we had fixed beforehand, from the highest peaks of ZnO and MgO, r²SCAN's with a whole hole were 1.0 eV off on average, or 30% of the peaks' spacing, which misses our bar of 15%. That matched different peaks of MgO, so after seeing the spectra we set the scale here on ZnO alone. On it the miss is 0.5 eV (15%) with a whole hole in either functional, which is no fresh test. Half a hole does as well on the oxides, but gives no separate first peak in the hydroxide. The heights weren't checked, and we found no measured spectrum of a film like these or of a defect.", "series": "O K edges: added H atoms in amorphous In–Ga–Zn oxide (In:Ga:Zn = 10:1:1)", "cell": {"name": "cell 7, site 128", "atoms_with_no_defect": "In60 Ga6 Zn6 O105", "side_Å": 13.43, "film's_density_g/cm³": 6.57}, "charge": "+1", "hydrogen_is": "a hydroxyl", "atoms_within_4_Å_of_the_defect_or_described_below,_by_their_numbers_in_this_cell,_xyz_in_Å": "H 177: 0.00 0.00 0.00; O 143: 0.18 -0.79 0.52; O 103: -1.16 2.21 -0.38; In 7: -0.28 -2.79 -0.20; Zn 71: 0.64 2.73 -0.21; In 18: 1.60 -1.16 2.08; O 147: -0.50 0.59 -2.81; O 141: 2.51 -0.20 -1.80; O 102: -3.13 -0.43 -0.42; Ga 61: -2.89 -1.26 1.17; O 112: -1.79 -2.55 -1.67; O 128: 2.10 0.84 2.76; O 155: -1.87 -2.75 1.45; O 173: 0.82 -2.82 -2.15; In 27: 1.50 0.93 -3.20; O 119: 0.82 -3.27 1.48; O 157: 1.66 2.66 -1.92; In 25: -0.70 -1.56 -3.34; In 49: -1.55 2.33 -2.52", "about_this_form": ["The film doesn't go back once this defect is undone, so its changes include a lasting rearrangement."], "O": "atom 143", "is": "a hydroxyl's O", "neighbours_(and_how_many_O_each_metal_has)": "In at 2.14 Å (5 O), In at 2.17 Å (6 O); H at 0.966 Å", "from_the_defect_Å": 0.97, "in_the_perfect_film": "Ga at 1.83 Å (4 O), In at 2.10 Å (5 O), In at 2.19 Å (6 O)", "moved_from_there_Å": 0.25, "initial-state_shift_in_r²SCAN_eV": 0.47, "of_which_the_change_from_the_perfect_film_eV": 0.38, "absorption_in_the_perfect_film": {"cross-section_in_Mb_at_every_0.5_eV_from_528_eV": {"r²SCAN, whole hole": "0.00 0.00 0.00 0.00 0.00 0.02 0.06 0.16 0.31 0.47 0.70 0.91 0.99 1.14 1.15 0.89 0.71 0.69 0.73 0.81 0.75 0.62 0.55 0.53 0.47 0.39 0.35 0.35 0.36 0.34 0.30 0.29 0.30 0.31 0.31 0.31 0.30 0.28 0.26 0.25 0.26", "r²SCAN, half a hole": "0.00 0.00 0.00 0.00 0.02 0.04 0.10 0.20 0.29 0.43 0.58 0.69 0.88 1.12 1.19 1.07 0.93 0.94 1.05 1.06 0.93 0.82 0.77 0.73 0.62 0.53 0.48 0.46 0.46 0.41 0.37 0.37 0.37 0.36 0.37 0.36 0.33 0.30 0.27 0.26 0.27", "LAK, whole hole": "0.00 0.00 0.00 0.00 0.01 0.03 0.08 0.18 0.32 0.48 0.72 0.91 0.99 1.14 1.14 0.89 0.71 0.65 0.67 0.76 0.73 0.61 0.53 0.51 0.46 0.37 0.33 0.33 0.34 0.33 0.30 0.29 0.30 0.31 0.31 0.31 0.29 0.27 0.25 0.24 0.25"}, "peaks_in_eV_(and_Mb)": {"r²SCAN, whole hole": "534.7 (1.18), 537.6 (0.81)", "r²SCAN, half a hole": "534.9 (1.19), 537.2 (1.08)", "LAK, whole hole": "534.7 (1.18), 537.6 (0.76)"}, "edge_eV": {"r²SCAN, whole hole": 531.8, "r²SCAN, half a hole": 531.77, "LAK, whole hole": 531.76}, "mean_energy_eV": {"r²SCAN, whole hole": 538.01, "r²SCAN, half a hole": 538.28, "LAK, whole hole": 537.94}}, "absorption_with_the_defect": {"cross-section_in_Mb_at_every_0.5_eV_from_528_eV": {"r²SCAN, whole hole": "0.00 0.00 0.00 0.00 0.00 0.00 0.00 0.01 0.03 0.09 0.22 0.42 0.74 1.03 1.05 0.97 0.98 1.09 1.10 0.85 0.68 0.71 0.75 0.70 0.65 0.60 0.55 0.45 0.37 0.33 0.31 0.34 0.37 0.34 0.32 0.34 0.37 0.41 0.44 0.44 0.46", "r²SCAN, half a hole": "0.00 0.00 0.00 0.00 0.00 0.00 0.01 0.02 0.05 0.11 0.18 0.30 0.48 0.64 0.75 0.88 0.90 0.79 0.87 0.96 0.93 0.95 1.04 1.08 0.98 0.84 0.73 0.61 0.52 0.42 0.40 0.44 0.42 0.38 0.38 0.39 0.42 0.46 0.45 0.46 0.49", "LAK, whole hole": "0.00 0.00 0.00 0.00 0.00 0.00 0.00 0.01 0.05 0.11 0.24 0.46 0.78 1.06 1.07 1.02 1.07 1.17 1.07 0.75 0.57 0.61 0.69 0.66 0.62 0.58 0.54 0.45 0.36 0.32 0.30 0.31 0.36 0.35 0.32 0.34 0.38 0.40 0.43 0.44 0.45"}, "peaks_in_eV_(and_Mb)": {"r²SCAN, whole hole": "534.7 (1.07), 536.8 (1.12), 538.9 (0.75), 544.0 (0.37)", "r²SCAN, half a hole": "535.8 (0.92), 537.6 (0.96), 539.4 (1.08), 543.6 (0.44)", "LAK, whole hole": "534.7 (1.09), 536.6 (1.17), 539.1 (0.69), 544.2 (0.36)"}, "edge_eV": {"r²SCAN, whole hole": 533.09, "r²SCAN, half a hole": 533.33, "LAK, whole hole": 533.03}, "mean_energy_eV": {"r²SCAN, whole hole": 539.08, "r²SCAN, half a hole": 539.67, "LAK, whole hole": 538.99}}, "change_from_the_perfect_film_eV": {"edge": {"r²SCAN, whole hole": 1.29, "r²SCAN, half a hole": 1.55, "LAK, whole hole": 1.26}, "mean energy": {"r²SCAN, whole hole": 1.08, "r²SCAN, half a hole": 1.4, "LAK, whole hole": 1.05}}, "run_times": ["r²SCAN ground state, with core levels and field gradients, in VASP, 2 runs (177 to 178 atoms): 430 to 959 s each on 16 vCPUs (AMD EPYC).", "r²SCAN single point with a core hole, and its absorption at that density, in VASP, 2 runs (177 to 178 atoms): 1,123 to 1,857 s each on 16 vCPUs (AMD EPYC, Intel Xeon).", "r²SCAN single point with half a core hole, and its absorption at that density, in VASP, 2 runs (177 to 178 atoms): 2,720 to 3,137 s each on 16 vCPUs (AMD EPYC, Intel Xeon).", "LAK single point with a core hole, and its absorption at that density, in VASP, 2 runs (177 to 178 atoms): 2,869 to 3,076 s each on 16 vCPUs (AMD EPYC).", "LAK ground state, with core levels and field gradients, in VASP, 2 runs (177 to 178 atoms): 521 to 719 s each on 16 vCPUs (AMD EPYC)."]}